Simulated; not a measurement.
{"formula": "Sr3Te2S", "space_group": "I4/mmm", "property": "point defect", "of": {"defect": "Sr vacancy", "site": ["Sr", "2a", 0, 0, 0]}, "method": {"name": "HSE06 supercell at one k-point, with the atoms held where r²SCAN+rVV10 left them after a search in PBEsol, and corrected for its size", "program": "VASP 6.6.1, with our DFT code for the band gap and the permittivities, and pydefect 0.10.1 for the correction", "known_error": "This sort of defect wasn't checked systematically, but donors' levels deeper than 0.1 eV were 0.3 eV from measured ones on average, and anion vacancies' 0.5 eV; it binds localised holes less deeply than our study in r²SCAN, by up to 2 eV in the widest gaps."}, "notes": ["Charges from +2 to −2 were calculated, in a supercell of 54 atoms whose images lie 13.7 Å apart. There, at one mean-value k-point, away from Γ, VASP relaxed 31 defect structures with PBEsol, and then, with r²SCAN+rVV10, the best at each charge that the defect held. A relaxation stops, often at its first step in the second functional, once it is predicted to gain under 4 meV more in the first or 8 meV in the second, and that gain is counted. One that runs out of steps may have up to 50 meV left. The size correction (after Kumagai and Oba) uses a static permittivity of 10.3 to 15.3 by axis. Of two sites it is on the one that is lowest at a charge of −2, by 0.55 eV in PBEsol. Its other charges were started only there, and on another site its levels may differ.", "At a charge of 0 or above, the vacancy's holes can bond the anions around it in many ways. So further starting structures brought those anions together, or moved one towards the empty site. The most promising new structures, if any, were also relaxed in r²SCAN+rVV10, and count where it finds them clearly lower. A still lower one isn't ruled out.", "The remaining notes are on the crystal's structure and ground state.", "The gap in r²SCAN+rVV10 is typically 20 to 30% too narrow, by our tests.", "With spin–orbit coupling a gap in r²SCAN+rVV10 is usually too narrow, so it needn't be nearer the real one than the gap without."], "caution": "Some of these results are doubtful; see the notes after them.", "values": {"host_band_gap_eV": 2.5, "stable_charges": null, "transition_levels": [{"charges": "+2/-2", "above_valence_band_eV": null, "below_conduction_band_eV": null}]}, "structure": {"cell": {"a": 4.589, "c": 19.305}, "sites": [["Sr", "2a", 0, 0, 0], ["Sr", "4e", 0, 0, 0.3433], ["Te", "4e", 0, 0, 0.168], ["S", "2b", 0, 0, 0.5]], "relaxed_in": "r²SCAN+rVV10", "starting_structure": "a calculated one from the Alexandria database"}, "ground_state": {"method": "r²SCAN+rVV10", "program": "our DFT code", "energy_above_hull_meV_per_atom": 64, "magnetic_order": "none"}, "notes_on_the_results": {"notes": ["VASP then ran HSE06 on five of the defect's structures and on the perfect cell, with the atoms held. Those are the states that were stable in r²SCAN or might become so, and the hybrid hasn't tested any other charge. The valence-band top is the perfect cell's highest level, moved by r²SCAN's step from its k-point to the true top, and the gap of 2.5 eV is HSE06's by our DFT code. These values leave out spin–orbit coupling, which narrows the ground state's gap by 0.26 eV.", "As the Fermi level rises through the gap, the defect's charge seems to go from +2 to −2. (+2/−2) isn't settled: at a charge of −1, the study in r²SCAN, with self-interaction taken out, traps its hole, and the hybrid binds it less than that study does, and by under 0.6 eV if at all, on a structure from that study. Whatever that state's energy, the charges 0 and −2 cross 0.37 eV above the valence-band top and 2.13 eV below the conduction-band bottom. The charge of +2 may not be stable at all, since the state at a charge of −1 may lie lower.", "Counting from the valence-band top, the study from r²SCAN+rVV10's energies, in the same gap, has (+2/−1) unsettled at 0.26 eV; (−1/−2) at 0.68 eV. That study's energy at a charge of −1 isn't plain r²SCAN's, whose self-interaction tends to spread a carrier. The trapped hole's energy is taken from its orbital, as calculated in the same structure without that carrier. Not all of that study's levels are settled.", "At a charge of −2, its 2 nearest Te (at first 3.24 Å away) move about 0.1 Å inwards, and its 4 nearest S (at first 3.24 Å away) move about 0.3 Å outwards. At a charge of +2, one Te atom nearby moves 3.7 Å, into the empty site, and then has 2 S at 2.72 to 2.79 Å and 1 Te at 2.81 Å.", "With self-interaction taken out, the study in r²SCAN traps a hole 0.68 eV from the valence-band top, at a charge of −1. Methods can differ by half an eV or more on such a carrier, even on one structure.", "These further numbers aren't settled. A state at a charge of −1 isn't counted, since a carrier is bound less than in r²SCAN with its self-interaction taken out. If it is counted, then by HSE06's own states, at +2, +1, 0, −1 and −2, the metastable (−1/−2) lies 0.27 eV above the valence-band top, and (+2/−2) lies 0.46 eV above the valence-band top. The energy of so spread a hole depends on the cell. At its one k-point, the perfect crystal's highest filled level lies 0.26 eV below the valence-band top, and the hole gains up to 0.07 eV by exchange with itself.", "At a charge of +2 it has in effect become Te on Sr's site beside a vacancy of Te. No barrier to that change was calculated, so a plain vacancy may persist, with other levels. Only the nearest neighbours are listed, so longer bonds may be left out.", "HSE06 often makes so wide a gap too narrow, by a few tenths of an eV or, in the widest, by over 2 eV, so levels may lie further from one edge or both than is given, and one just inside the true gap may be missed."]}, "run_times": {"this_property": ["Our DFT code, r²SCAN single point, 2 runs (6 atoms): 5 s (75 k-points) and 7 s (243 k-points) on 4 vCPUs (AMD EPYC).", "Our DFT code, r²SCAN single point with band energies, 4 runs (6 atoms): from 5 s (75 k-points, bands at 6 k-points) to 10 s (75 k-points, bands at 50 k-points) on 4 vCPUs, summing to 30 s.", "Our DFT code, HSE06 single point with band energies (6 atoms, 75 k-points, bands at 3 k-points): 66 s on 16 vCPUs (Intel Xeon).", "Our DFT code, r²SCAN DFPT Γ-point phonons, permittivity and Born charges with their ground state (6 atoms, 72 k-points, further k-points of its own for the field's response): 26 s on 16 vCPUs (Intel Xeon).", "pydefect, finite-size charge corrections, 36 runs: 2 to 3 s each on 4 vCPUs, summing to 91 s.", "Its runs, timed or not, include those on the perfect crystal, and the semilocal search for the defect's structures."]}}